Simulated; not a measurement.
{"formula": "GdRu2Si2", "space_group": "I4/mmm", "property": "relaxed structure and formation energy", "method": {"name": "r²SCAN", "program": "dft", "known_error": "On alloys and other crystals with few anions or none in our tests, it missed measured formation enthalpies by 0.05 eV per atom and volumes by 1.5% on average. Its competing phases and elements may have used one too. Put on one zero, their energies agreed within 0.13 meV per atom in nine of ten, but about one magnetic run in fifty ended in another state."}, "notes": ["A learned potential took the relaxation's first steps, and DFT finished it. No distortion of lower symmetry was looked for, except any that an order of spins or orbitals brings, so the crystal may be unstable against one.", "The hull is built from a list of measured and predicted phases of these elements, in the same method. Most of those were relaxed by a learned potential and then loosely by DFT, which in a few left the potential's cell as it was.", "In our tests the cohesive energies of 22 transition metals missed by 0.4 eV per atom on average, and a compound carries its elements' errors in proportion.", "The states at the Fermi level are averaged over about 0.1 eV.", "The formation energy is relative to ferromagnetic hcp Gd, hcp Ru and diamond Si.", "Our list of phases has no other structure of this formula, so none was compared.", "r²SCAN can choose the wrong magnetic order in a metal."], "caution": "Some of these results are doubtful; see the notes after them.", "structure": {"cell": {"a": 4.173, "c": 9.607}, "sites": [["Gd", "2a", 0, 0, 0], ["Ru", "4d", 0, 0.5, 0.25], ["Si", "4e", 0, 0, 0.3663]], "relaxed_in": "r²SCAN", "before_relaxation": {"source": "a calculated one from the Materials Project", "space_group": "I4/mmm", "cell": {"a": 4.176, "c": 9.607}, "sites": [["Gd", "2a", 0, 0, 0], ["Ru", "4d", 0, 0.5, 0.25], ["Si", "4e", 0, 0, 0.3665]]}}, "values": {"formation_energy_eV_per_atom": -0.942, "energy_above_hull_meV_per_atom": 0, "cohesive_energy_eV_per_atom": 6.13, "band_gap_eV": 0.0, "states_at_fermi_level_per_eV_per_atom": 0.46, "unenhanced_sommerfeld_coefficient_mJ_per_K2_per_mol_of_atoms": 1.08, "density_g_per_cm3": 8.25, "volume_Å3_per_atom": 16.73, "magnetic_order": "ferromagnetic", "kind_of_order_is_decided_in_this_method": false, "net_moment_μB_per_formula_unit": 7.21, "dimensions_of_bonding": 3, "is_polar": false, "nearest_neighbours_Å": {"Ru–Si": 2.37, "Gd–Ru": 3.18}, "neighbours": {"Gd": "8 Ru at 3.18 Å and 8 Si at 3.22 Å [2 more Si at 3.52 Å]", "Ru": "4 Si at 2.37 Å, 4 Ru at 2.95 Å and 4 Gd at 3.18 Å", "Si": "4 Ru at 2.37 Å, 1 Si at 2.57 Å and 4 Gd at 3.22 Å [1 more Gd at 3.52 Å]"}, "lowest_mixture_of_other_formulas": [{"formula": "GdRu3Si2", "space_group": "P6/mmm", "share_of_atoms": 0.48, "formation_energy_eV_per_atom": -0.681, "structure_is_by_analogy": true}, {"formula": "Gd2Ru3Si5", "space_group": "P4/mnc", "share_of_atoms": 0.4, "formation_energy_eV_per_atom": -0.874, "structure_is_by_analogy": true}, {"formula": "GdRuSi", "space_group": "P4/nmm", "share_of_atoms": 0.12, "formation_energy_eV_per_atom": -0.852, "structure_is_from": "the Materials Project"}], "energy_above_that_mixture_meV_per_atom": -163}, "measured": ["The measured magnetic order is antiferromagnetic, k = (0.22, 0, 0), by neutron and x-ray scattering, on a single crystal, at low temperature (Devishvili, thesis, 2010).", "The measured ordered moment of its Gd atoms is 6.98 μB, at 5 K, by neutron diffraction, on a powder (Paddison et al., arXiv:2406.04524, 2024).", "The measured Néel temperature of its Gd atoms is about 46 K (quoted by Matsuyama et al., arXiv:2212.12280, 2022).", "The measured Weiss temperature is 41.6 K, from the magnetic susceptibility, on a polycrystal (Paddison et al., arXiv:2406.04524, 2024).", "A real order can be non-collinear, or repeat over a longer distance than any of the few arrangements that are calculated.", "An ordered moment that is measured by neutrons includes the orbital part, and in an antiferromagnet is lowered by zero-point fluctuations of the spins, while a calculated one is the spin within a sphere.", "Measured: saturation moment per atom 1.4 μB (ThCr2Si2-type tetragonal, forced ferromagnetic, single crystal, 5 K, magnetization)."], "notes_on_the_results": {"notes": ["The relaxed crystal is itself among the listed phases, one from the Materials Project, and the Materials Project or the COD lists a sample in its space group.", "The magnetic order is undecided, since the lowest states are too close to rank with confidence."]}, "run_times": {"relaxation_and_ground_state": ["r²SCAN single point, 7 runs (spin-polarised): from 13 s (5 atoms, 128 k-points) to 30 s (5 atoms, 1,125 k-points) on 4 vCPUs, summing to 2.2 min.", "r²SCAN single point, 4 runs (spin-polarised): from 11 s (10 atoms, 256 k-points, light settings) to 26 s (20 atoms, 288 k-points) on 16 vCPUs, summing to 73 s.", "r²SCAN relaxation (5 atoms, 512 k-points, spin-polarised, 5 steps): 14 s on 4 vCPUs (Intel Xeon).", "r²SCAN single point with band energies (5 atoms, 1,152 k-points, bands at 284 k-points, spin-polarised): 12 s on 16 vCPUs (Intel Xeon).", "Together these used 32 vCPU-minutes."]}}